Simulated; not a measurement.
{"formula": "Ti2PtAu", "space_group": "P4/mmm", "property": "altermagnetism and spin splitting", "method": {"name": "r²SCAN", "program": "dft", "known_error": "Its classing of a given order agreed with a second analysis for all 137 antiferromagnets in our tests, so it is as sure as the calculated order and structure."}, "notes": ["The values leave out spin–orbit coupling.", "The remaining notes are on the crystal's structure and ground state.", "r²SCAN can give a metal moments that are too large, or that the real one lacks, and can choose the wrong order."], "values": {"is_altermagnet": false, "largest_spin_moment_within_a_sphere_μB": 0.72}, "structure": {"cell": {"a": 2.855, "c": 7.901}, "sites": [["Ti", "2g", 0, 0, 0.2406], ["Pt", "1c", 0.5, 0.5, 0], ["Au", "1d", 0.5, 0.5, 0.5]], "relaxed_in": "r²SCAN", "starting_structure": "a calculated one from the Alexandria database"}, "ground_state": {"method": "r²SCAN", "program": "dft", "energy_above_hull_meV_per_atom": 42, "magnetic_order": "antiferromagnetic"}, "notes_on_the_results": {"notes": ["In the calculated order, spins are parallel out to 2.85 Å, and opposed in all of the Ti–Ti pairs at 3.80 Å and in none at 4.04 Å. The real crystal's pattern can be another.", "It isn't an altermagnet, since an inversion takes one spin's atoms to the other's, which makes the two spins' bands the same at every k-point. None of the orders that were searched is one."]}}